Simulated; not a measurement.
{"fragment": "Pt(CO)", "formula": "PtCO", "covered_by": "Si*, 25 in the cell, or 15.8 a nm²", "face": "PtSi(011)", "about": "Part of a network of reactions for the thermal atomic layer deposition of PtSi on itself. The slab was cut from the crystal at rev-vdW-DF2's lattice (a = 5.657, b = 3.626, c = 5.967 Å), and is 8.2 Å thick, with its lowest 50% of atoms held and Si outermost. In rev-vdW-DF2 it had the lowest surface energy of 37 endings of 9 low-index faces that aren't polar, each in its smallest cell, at chemical potentials midway between those of the film's equilibria with its two neighbouring solids. In rev-vdW-DF2's tests of this slab with Cl, CO and an adatom, a finer k-mesh than the energies' moved an energy of adsorption by up to 0.02 eV (1.4%), and more held layers by 0.11 eV (9.7%), where the percentages are of those energies' mean size.", "method": "Plane-wave PAW DFT in our DFT code. rev-vdW-DF2 made the structures and vibrations, from starts that learned potentials proposed, and r²SCAN+rVV10, optB88-vdW and RPBE are single points on those structures. optB88-vdW is close kin to rev-vdW-DF2, so their agreement shows little. RPBE has no dispersion, so it binds large fragments too weakly, to the slab and to each other. A star marks what is adsorbed. Energies are electronic, with no zero-point energy unless they say so. PET-MAD ran with D3 dispersion. The slab is Pt48Si48, with its lowest 48 atoms held, in a cell of 1.58 nm² by 27.5 Å, with a dipole correction. Its k-mesh is 2×2 shifted for structures and 2×2 shifted for energies, which are extrapolated from a Gaussian smearing of 0.2 eV. Each energy had a search for lower electronic states. rev-vdW-DF2's also tested for a magnet, and the other methods have spin only where it found one. In a bond or a structure the slab's atoms are marked (s) and the layer's (l), and z is from the slab's highest atom under the layer alone. Atoms count as bonded within 1.22 times the sum of their covalent radii plus 0.1 Å, and hollows of different stacking aren't told apart. Wavenumbers are with the slab held still, so by the reduced mass the stretch of a bond to one of its atoms is too low, by up to about half where that atom is much the lighter. The layer is held still too, so the stretch of a heavy atom's bond to one of its light atoms can be several times too low. The layer serves as the surface. Its atoms stay near their places in the lowest arrangement found in which all touch the slab, and none of the slab's moves by over about 1.8 Å. Each energy is taken against that layer alone. Whatever the equation names is added to the whole layer. Whether such a layer would form, or last at a process's temperature, isn't tested here.", "the_layer_alone_in_rev-vdW-DF2": {"copies_by_their_bonds": {"Si to 1 Pt and 1 Si": 13, "Si to 1 Si": 7, "Si to 1 Pt and 2 Si": 2, "Si to 2 Pt and 1 Si": 2, "no bond to the slab": 1}, "contacts_of_bonding_length_between_copies": {"Si–Si": 39}, "it_rebuilds_the_face": "It moves atoms of the slab by up to about 0.8 Å."}, "known_errors": ["Against 9 binding energies of H, O and small molecules on Ru, Rh and Ir, derived from measurements, the mean absolute error was 0.33 eV (29% of the mean size) in rev-vdW-DF2, 0.49 (43%) in r²SCAN+rVV10, 0.33 (29%) in optB88-vdW and 0.29 (25%) in RPBE. In rev-vdW-DF2, all of them were too strong. RPBE's error is mostly that of NH₃ and two alkanes, which it binds too weakly or not at all. In rev-vdW-DF2, 7 differences between them of over 0.2 eV (0.61 on average) were 25% off, and 100% had the right sign. So rev-vdW-DF2 missed our pass mark (0.2 eV and 25%, with differences under 50% off and 85% right in sign). Trends between faces are barely tested. No measured case had a halogen, a precursor or a large ligand, or was on Mo or a compound.", "In all 26 whole reactions that were checked against tabulated enthalpies (of metal halides, carbonyls and RuO₄), all four methods put the way from the gaseous precursor to the film too far uphill, by a mean 1.6 to 1.9 eV a molecule (47% to 57% of the mean size). Their spread doesn't show this error, and how it's shared among the steps is unknown.", "That check is of clean faces. Among spectators only two values were checked, water's binding among O on Ru and CO's barrier to burning among O on Rh (with 0.44 of a layer, against the measured 0.5), and the mean absolute error was 0.18 eV (20% of the mean size) in rev-vdW-DF2, 0.33 (37%) in r²SCAN+rVV10, 0.18 (21%) in optB88-vdW and 0.27 (30%) in RPBE. These are too few for a pass.", "A lower arrangement may exist. A fragment that is no step's reactant has seldom had such a start.", "Of 161 random states and tops on covered faces, a search twice as long from another seed found one lower by over 0.1 eV for 29 (18%), by 1.12 eV at most, and only a higher one for 25. It found one for 1 of the 2 that had none.", "In 14 random cases with no spin in the narrower cells, VASP's r²SCAN+rVV10 gave the saddles' heights over their two ends within 0.008 eV of this program's on average (1.0% of their mean size), and 0.04 eV at worst."], "search": "The learned potential PET-MAD relaxed 112 starts, and then 64 changes to the lowest. Another learned potential relaxed the lowest again, with more starts. DFT relaxed 4 of the proposed structures.", "reaction": "Pt(solid) + CH4(g) + H2O(g) → Pt(CO)* + 3 H2(g)", "its_energy_eV": {"covered": {"rev-vdW-DF2": 0.4, "r²SCAN+rVV10": 0.44, "optB88-vdW": 0.2, "RPBE": 0.37, "range": "0.24 eV, 68% of their mean size (0.24 eV without RPBE)", "signs": "agree"}, "clean": {"rev-vdW-DF2": 1.19, "r²SCAN+rVV10": 1.29, "optB88-vdW": 1.12, "RPBE": 1.07}}, "rise_from_the_clean_face_eV": {"rev-vdW-DF2": -0.79, "r²SCAN+rVV10": -0.85, "optB88-vdW": -0.92, "RPBE": -0.7, "range": "0.22 eV, 27% of their mean size (0.13 eV without RPBE)", "signs": "agree"}, "in_rev-vdW-DF2": {"bonded": "Pt to 4 Si", "bonded_on_the_clean_face": "Pt to 2 Pt and 2 Si", "bonds_to_the_slab_Å": {"Pt1–Si(l)": [2.39, 2.41, 2.43, 2.45]}, "own_bonds_Å": {"Pt1–C2": 1.92, "C2–O3": 1.15}, "bader_charge_e": -0.99, "bader_charges_e": {"Pt1": -0.85, "C2": 0.96, "O3": -1.1}, "work_function_eV": {"the_layer_alone": 4.58, "with_it": 4.85}, "wavenumbers_cm-1": "34 46 102 111 116 349 396 432 2004", "structure_Å": "Pt1 0.00 0.00 3.33; C2 -0.04 -0.30 5.22; O3 -0.04 -0.48 6.36; Si(l) 1.69 1.29 2.20; Si(l) 0.77 -1.96 2.20; Si(l) -1.92 1.35 2.72; Si(l) -1.11 -0.39 1.18"}, "doubts": ["Some of these results are doubtful; see the notes after them."], "notes_on_the_results": {"doubts": ["Pt(CO)* moves distant atoms of the slab or the layer by up to 0.82 Å, so its energy may include a change of the face itself."]}, "run_times": ["a search for a fragment's layers with the learned potential PET-MAD (124 atoms): 2,722 s on 16 vCPUs (AMD EPYC).", "anneals by molecular dynamics, and relaxations with a learned potential, and not DFT (121 atoms): 119 s on one shared H100.", "relaxations with a learned potential, and not DFT, 2 runs (121 to 124 atoms): 1 to 13 s each on one shared H100.", "rev-vdW-DF2 relaxation of a slab in our DFT code, 9 runs (121 to 124 atoms): 117 to 437 s each on 16 vCPUs (AMD EPYC, Intel Xeon).", "rev-vdW-DF2 single point on a slab in our DFT code, with a search for lower electronic states, 4 runs (121 to 124 atoms): 43 to 489 s each on 16 vCPUs (AMD EPYC, Intel Xeon).", "a search for a fragment's poses with the learned potential PET-MAD (124 atoms): 1,745 s on 16 vCPUs (Intel Xeon).", "r²SCAN+rVV10 single point on a slab in our DFT code, with a search for lower electronic states, 2 runs (121 to 124 atoms): 204 to 398 s each on 16 vCPUs (AMD EPYC, Intel Xeon).", "optB88-vdW single point on a slab in our DFT code, with a search for lower electronic states, 2 runs (121 to 124 atoms): 41 to 64 s each on 16 vCPUs (AMD EPYC).", "RPBE single point on a slab in our DFT code, with a search for lower electronic states, 2 runs (121 to 124 atoms): 39 to 62 s each on 16 vCPUs (AMD EPYC, Intel Xeon).", "rev-vdW-DF2 force constants of an adsorbate by finite differences in our DFT code (124 atoms): 520 s on 16 vCPUs (AMD EPYC)."]}